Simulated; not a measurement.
{"material": "amorphous SiO₂/largely crystalline HfO₂ with an oxide layer of 75% Pb and 25% V", "family": "dipole layers between amorphous silica and largely crystalline hafnia", "design": {"dopant": "Pb", "codopant": "V", "share": 25}, "added_cations_1e14_per_cm2": {"Pb": 5.44, "V": 1.81}, "method": "Learned potentials made this structure. NEP89 quenched the two films, and PET-MAD relaxed them, and then, with every mass set to 25 u, melted the middle of the stack at 5000 K, held it at 3200 K for 4.5 ps, cooled it to 1400 K in 9 ps and then to 100 K, and relaxed it. r²SCAN at 500 eV (PAW, Γ point, dipole correction) then relaxed it for up to 12 steps, towards 0.12 eV/Å. Atoms tagged 0 stayed where the potentials put them, and those tagged 2 moved as one body. The undoped stacks' and crystalline oxides' values were calculated beforehand in the DFT code, with the same PAW files. A threshold shift is the vacuum step of a blank, which is the same stack with a layer of HfO₂, less this stack's.", "check_against_measurements": "This method missed its check: for six elements, differences between mean shifts were 0.32 V off, where 0.25 was allowed and predicting no change gives 0.44. That supports a large change's direction, and not its size. The other quantities are unchecked. No measured shift was compared for Pb. No measured shift was compared for V.", "limits": "There is no silicon channel, gate metal or fixed charge, and the layer was put at the interface by hand. The potentials have no explicit long-range electrostatics. PET-MAD's energies favour large dipoles more than r²SCAN's do, so it probably exaggerates differences between layers. The slab's free faces can set its gap. The melt's height is fixed by an assumed volume for each oxide, which the added thickness mostly repeats.", "note": "This is one small glass. Its step scatters from glass to glass by 0.6 to 1.2 V, depending on the layer, so only the mean of many is a prediction. A state's shares are as the DFT code divides it among the atoms, and another division would give other shares.", "zero_of_the_shifts": "The blank only adds HfO₂ to HfO₂, which should shift nothing, yet its vacuum step lies 0.26 ± 0.05 V from that of the stack with no layer, for an unknown cause. So the zero of these shifts is unsure by about that much, and those from the blank were mostly more negative than the measured ones.", "threshold_shift_of_all_cells_V": {"mean": -0.784, "standard_error": 0.07, "cells": 127, "mean_from_the_stack_with_no_layer": -0.523}, "r2SCAN": {"vacuum_step_hafnia_less_silica_eV": -0.721, "slab_gap_eV": 2.397, "highest_filled_state_shares": {"Si": 0.0, "O": 0.74, "Hf": 0.04, "V": 0.0, "Pb": 0.22}, "lowest_empty_state_shares": {"Si": 0.01, "O": 0.28, "Hf": 0.02, "V": 0.67, "Pb": 0.03}, "threshold_shift_V": -0.698, "largest_force_left_eV_per_angstrom": 0.106, "dopants": {"Pb": {"effective_coordination_number": 4.02, "oxygen_bond_angstrom": 2.411, "share_of_its_oxygens_on_Si": 0.42, "share_of_its_oxygens_on_Hf": 0.62}, "V": {"effective_coordination_number": 3.8, "oxygen_bond_angstrom": 1.7, "share_of_its_oxygens_on_Si": 0.25, "share_of_its_oxygens_on_Hf": 0.5}}, "Si_O_Si_bridges": 43, "oxygens_on_one_Si": 10, "O_O_bonds": 0}, "structure_from_the_learned_potentials": {"cell_angstrom": [10.5, 10.5, 30.0], "elements": "Si O O Si Si Si Si O O Si Si O Si O O O O O O Si O O Si O O O O Si O Si O Si O O O O O O Si O O O Si O Si O Si Si O Si O Si Si O O Si O O O O O O O Si O Si O O O O O O O O O Hf Hf Hf O O O Hf O Hf O Hf O Hf Hf Hf O O O Hf O O Hf Hf O O Hf Hf O O O Hf O O Hf O O Hf O O O O O Hf Hf O O Hf O O Hf O O Hf Hf O O O O O O O O O O O Hf O O O O V Pb O Pb O O V O O Pb O O Pb Pb O O Pb O", "tags": "0001100000110101011101100110010111110111010011111000110111100100101010101212122222122221221121121121212111221112112121221122122221112112112111221111111111111111111", "positions_angstrom": [[0.76, 0.581, 6.089], [4.452, 4.374, 8.254], [8.65, 3.185, 6.978], [6.286, 4.885, 12.855], [10.002, 5.275, 10.585], [4.683, 7.5, 6.788], [5.706, 1.906, 6.181], [0.191, 9.733, 6.795], [2.17, 0.05, 5.436], [8.631, 1.666, 6.388], [6.233, 7.232, 10.728], [4.652, 7.513, 10.515], [9.533, 9.768, 7.938], [5.67, 10.272, 15.096], [4.379, 6.017, 6.175], [0.466, 4.192, 11.396], [1.183, 1.844, 7.014], [7.302, 6.109, 19.455], [9.022, 5.709, 11.866], [4.897, 9.171, 14.092], [5.341, 3.475, 5.916], [5.555, 10.201, 9.76], [6.118, 2.041, 12.678], [3.704, 10.429, 7.691], [3.813, 7.754, 8.144], [4.884, 9.712, 12.51], [0.008, 6.787, 10.143], [9.352, 4.511, 7.581], [2.787, 3.875, 6.278], [0.521, 3.55, 12.928], [4.206, 8.718, 5.798], [5.636, 1.347, 15.555], [10.361, 9.491, 9.316], [6.39, 2.052, 14.266], [4.054, 1.811, 15.586], [3.348, 9.175, 14.577], [7.197, 1.58, 5.638], [6.9, 8.621, 11.283], [3.241, 4.326, 9.381], [6.264, 6.02, 11.746], [8.646, 0.603, 7.631], [3.545, 3.731, 10.853], [1.56, 3.396, 7.225], [2.054, 3.38, 8.77], [3.32, 7.362, 9.614], [7.487, 5.176, 13.895], [9.005, 5.622, 13.524], [3.454, 2.128, 11.187], [2.117, 8.315, 10.086], [7.62, 7.162, 7.937], [9.89, 1.242, 5.395], [4.726, 0.668, 8.721], [5.991, 9.972, 11.335], [4.513, 1.906, 12.412], [8.622, 8.436, 7.934], [0.509, 8.37, 10.404], [7.082, 6.799, 9.418], [3.861, 1.522, 9.755], [4.845, 4.761, 13.597], [9.582, 4.357, 9.177], [0.354, 4.46, 6.946], [0.218, 9.14, 11.774], [4.675, 0.869, 5.461], [4.265, 4.461, 6.63], [2.131, 1.411, 11.718], [3.661, 10.243, 6.066], [2.759, 5.843, 9.622], [8.454, 5.859, 7.352], [10.105, 4.482, 13.914], [5.608, 1.663, 7.798], [6.818, 0.798, 11.859], [6.298, 7.531, 7.05], [4.739, 5.09, 20.883], [6.535, 1.547, 24.602], [10.035, 6.9, 18.894], [5.097, 1.546, 23.077], [6.184, 1.465, 19.083], [10.353, 5.041, 23.072], [6.21, 10.295, 22.79], [8.98, 5.04, 24.541], [3.684, 6.801, 22.597], [10.347, 1.545, 23.074], [2.394, 3.854, 18.763], [5.095, 8.547, 23.082], [3.682, 10.299, 22.594], [7.683, 10.294, 24.175], [8.942, 3.286, 22.589], [3.446, 6.779, 20.586], [7.685, 6.794, 24.175], [7.686, 3.291, 24.173], [10.161, 1.527, 20.896], [8.339, 5.195, 17.016], [3.724, 8.551, 24.554], [9.761, 6.867, 16.686], [8.218, 8.097, 16.788], [8.936, 6.796, 22.59], [3.602, 10.239, 20.421], [8.722, 10.287, 20.371], [1.283, 8.546, 24.602], [7.617, 1.528, 20.666], [2.433, 6.796, 24.179], [8.902, 3.09, 20.476], [6.218, 3.294, 22.781], [4.563, 2.755, 18.698], [7.55, 10.475, 18.722], [3.589, 3.386, 20.454], [0.969, 3.293, 22.782], [6.541, 5.042, 24.602], [1.017, 1.356, 19.064], [2.28, 8.543, 20.733], [0.014, 2.052, 13.164], [2.434, 3.294, 24.176], [2.237, 10.158, 18.809], [2.391, 1.619, 20.468], [0.962, 6.796, 22.789], [4.757, 8.432, 20.898], [0.96, 10.297, 22.788], [0.898, 5.143, 19.209], [2.43, 10.297, 24.178], [8.976, 8.546, 24.545], [10.271, 3.184, 18.934], [8.786, 6.972, 20.524], [3.726, 1.546, 24.551], [3.691, 3.292, 22.593], [3.322, 2.98, 17.162], [6.21, 6.797, 22.791], [1.289, 5.043, 24.602], [10.347, 8.546, 23.074], [5.102, 5.043, 23.078], [10.144, 8.543, 20.903], [7.394, 3.397, 19.018], [7.619, 8.564, 20.459], [8.932, 10.296, 22.588], [0.494, 5.18, 17.095], [4.907, 1.61, 20.947], [6.536, 8.545, 24.605], [2.144, 5.104, 20.861], [1.63, 1.928, 17.173], [1.283, 1.549, 24.603], [4.91, 10.404, 18.943], [0.985, 8.576, 19.165], [2.227, 6.798, 18.889], [3.729, 5.045, 24.547], [8.976, 1.54, 24.547], [6.608, 3.466, 12.104], [3.204, 4.847, 14.231], [10.423, 0.869, 11.202], [6.322, 1.673, 16.942], [2.88, 7.534, 16.271], [3.246, 4.582, 15.915], [2.576, 6.336, 14.117], [7.07, 4.955, 18.191], [5.592, 5.127, 17.569], [5.837, 7.895, 14.294], [9.849, 3.349, 16.569], [9.384, 6.831, 14.546], [10.227, 10.28, 18.967], [2.274, 0.779, 14.145], [7.892, 8.804, 14.703], [9.821, 5.027, 20.813], [0.816, 8.151, 16.915], [6.367, 8.585, 18.446], [2.072, 3.678, 13.504]]}, "structure_after_r2SCAN": {"cell_angstrom": [10.5, 10.5, 30.0], "elements": "Si O O Si Si Si Si O O Si Si O Si O O O O O O Si O O Si O O O O Si O Si O Si O O O O O O Si O O O Si O Si O Si Si O Si O Si Si O O Si O O O O O O O Si O Si O O O O O O O O O Hf Hf Hf O O O Hf O Hf O Hf O Hf Hf Hf O O O Hf O O Hf Hf O O Hf Hf O O O Hf O O Hf O O Hf O O O O O Hf Hf O O Hf O O Hf O O Hf Hf O O O O O O O O O O O Hf O O O O V Pb O Pb O O V O O Pb O O Pb Pb O O Pb O", "tags": "0001100000110101011101100110010111110111010011111000110111100100101010101212122222122221221121121121212111221112112121221122122221112112112111221111111111111111111", "positions_angstrom": [[0.76, 0.581, 6.089], [4.452, 4.374, 8.254], [8.65, 3.185, 6.978], [6.434, 4.783, 12.709], [10.066, 5.32, 10.473], [4.683, 7.5, 6.788], [5.706, 1.906, 6.181], [0.191, 9.733, 6.795], [2.17, 0.05, 5.436], [8.631, 1.666, 6.388], [6.249, 7.21, 10.701], [4.67, 7.493, 10.508], [9.533, 9.768, 7.938], [5.678, 10.368, 14.908], [4.379, 6.017, 6.175], [0.597, 4.307, 11.264], [1.183, 1.844, 7.014], [7.221, 6.23, 18.952], [9.02, 5.708, 11.682], [4.901, 9.242, 13.942], [5.341, 3.475, 5.916], [5.6, 10.179, 9.671], [6.29, 2.032, 12.417], [3.704, 10.429, 7.691], [3.813, 7.754, 8.144], [4.951, 9.747, 12.362], [0.04, 6.833, 10.034], [9.352, 4.511, 7.581], [2.787, 3.875, 6.278], [0.609, 3.64, 12.77], [4.206, 8.718, 5.798], [5.695, 1.468, 15.238], [10.381, 9.511, 9.294], [6.588, 2.064, 13.997], [4.119, 1.967, 15.203], [3.36, 9.259, 14.422], [7.197, 1.58, 5.638], [6.964, 8.594, 11.194], [3.242, 4.326, 9.379], [6.308, 6.037, 11.753], [8.646, 0.603, 7.631], [3.577, 3.715, 10.832], [1.56, 3.396, 7.225], [2.054, 3.38, 8.77], [3.33, 7.36, 9.616], [7.641, 5.031, 13.754], [9.066, 5.671, 13.315], [3.497, 2.106, 11.17], [2.15, 8.34, 10.082], [7.62, 7.162, 7.937], [9.89, 1.242, 5.395], [4.726, 0.668, 8.721], [6.08, 9.958, 11.22], [4.695, 1.874, 12.224], [8.622, 8.436, 7.934], [0.538, 8.397, 10.373], [7.072, 6.747, 9.391], [3.816, 1.488, 9.721], [5.029, 4.537, 13.476], [9.582, 4.357, 9.177], [0.354, 4.46, 6.946], [0.236, 9.152, 11.748], [4.675, 0.869, 5.461], [4.265, 4.461, 6.63], [2.189, 1.417, 11.758], [3.661, 10.243, 6.066], [2.762, 5.844, 9.623], [8.454, 5.859, 7.352], [10.29, 4.681, 13.741], [5.608, 1.663, 7.798], [6.986, 0.758, 11.658], [6.298, 7.531, 7.05], [4.69, 5.164, 20.38], [6.478, 1.625, 24.101], [10.005, 6.964, 18.454], [5.04, 1.624, 22.575], [6.142, 1.57, 18.663], [10.295, 5.12, 22.571], [6.152, 10.373, 22.288], [8.923, 5.118, 24.039], [3.626, 6.88, 22.095], [10.29, 1.624, 22.572], [2.251, 3.799, 18.328], [5.038, 8.626, 22.58], [3.624, 10.377, 22.092], [7.625, 10.373, 23.673], [8.884, 3.364, 22.087], [3.422, 6.864, 20.083], [7.628, 6.872, 23.673], [7.629, 3.369, 23.671], [10.124, 1.61, 20.393], [8.306, 5.267, 16.59], [3.667, 8.629, 24.053], [9.719, 6.958, 16.313], [8.19, 8.195, 16.458], [8.878, 6.874, 22.088], [3.539, 10.322, 19.922], [8.681, 10.375, 19.872], [1.226, 8.624, 24.1], [7.579, 1.608, 20.216], [2.375, 6.874, 23.677], [8.857, 3.167, 19.992], [6.161, 3.372, 22.28], [4.528, 2.893, 18.249], [7.482, 10.562, 18.256], [3.525, 3.463, 19.988], [0.912, 3.372, 22.28], [6.484, 5.12, 24.1], [0.996, 1.466, 18.563], [2.226, 8.612, 20.223], [-0.059, 2.215, 13.016], [2.377, 3.372, 23.674], [2.187, 10.246, 18.306], [2.341, 1.669, 19.995], [0.904, 6.874, 22.287], [4.71, 8.511, 20.387], [0.902, 10.375, 22.286], [0.83, 5.204, 18.744], [2.373, 10.375, 23.677], [8.919, 8.624, 24.043], [10.194, 3.252, 18.425], [8.716, 7.064, 20.043], [3.668, 1.624, 24.049], [3.633, 3.37, 22.091], [3.31, 3.134, 16.726], [6.153, 6.875, 22.289], [1.232, 5.121, 24.1], [10.289, 8.625, 22.573], [5.044, 5.121, 22.576], [10.08, 8.632, 20.4], [7.318, 3.527, 18.614], [7.566, 8.654, 19.958], [8.875, 10.375, 22.086], [0.458, 5.27, 16.64], [4.847, 1.699, 20.463], [6.479, 8.623, 24.103], [2.097, 5.192, 20.357], [1.657, 1.977, 16.617], [1.226, 1.627, 24.101], [4.846, 10.53, 18.455], [0.928, 8.68, 18.676], [2.215, 6.852, 18.377], [3.672, 5.123, 24.045], [8.918, 1.619, 24.046], [6.782, 3.45, 11.821], [3.346, 4.853, 13.875], [10.525, 0.9, 11.141], [6.371, 1.876, 16.598], [2.828, 7.439, 15.934], [3.203, 4.811, 15.587], [2.87, 6.335, 13.483], [7.003, 5.04, 17.725], [5.537, 5.173, 17.059], [5.831, 7.964, 14.175], [9.763, 3.43, 16.071], [9.344, 6.977, 14.213], [10.189, 10.389, 18.462], [2.154, 0.757, 14.271], [7.88, 8.945, 14.4], [9.771, 5.102, 20.318], [0.769, 8.243, 16.504], [6.276, 8.672, 17.982], [2.156, 3.653, 13.334]]}, "run_times": ["melt and quench of 2 cells with the learned potential PET-MAD, 64 runs (163 atoms): 3,244 to 5,828 s each on 4 vCPUs (AMD EPYC, Intel Xeon).", "r²SCAN relaxation, 127 runs (163 atoms): 108 to 819 s each on 16 vCPUs (AMD EPYC, Intel Xeon).", "HSE06 single point, 4 runs (163 atoms): 756 to 891 s each on 16 vCPUs (AMD EPYC)."]}